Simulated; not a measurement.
{"formula": "CrTa2O5N", "space_group": "Cm", "property": "relaxed structure and formation energy", "method": {"name": "r²SCAN+U (U = 1 eV on Cr)", "program": "dft", "known_error": "On oxides and halides with a U in our tests, it missed measured formation enthalpies by 0.03 eV per atom and volumes by 1% on average. Its competing phases and elements may have used any of our builds. Put on one zero, their energies agreed within 0.13 meV per atom in nine of ten, but about one magnetic run in fifty ended in another state."}, "notes": ["A learned potential took the relaxation's first steps, and DFT finished it. No distortion of lower symmetry was looked for, except any that an order of spins or orbitals brings, so the crystal may be unstable against one.", "The values with spin–orbit coupling rest on a further run, with no atom moved and the spins started along c. All the others leave it out.", "The hull is built from a list of measured and predicted phases of these elements, in the same method. Most of those were relaxed by a learned potential and then loosely by DFT, which in a few left the potential's cell as it was.", "The energies of the metals with a U, and of O₂, F₂ and Cl₂, each have a shift that is fitted to measured formation enthalpies.", "A label such as Cr1 counts that element's sites, in the structure's order.", "Its gap is called direct or indirect in the zone of the magnetic cell, which is twice as large as the crystal's primitive cell and folds its bands.", "In our tests on oxides, the gap in r²SCAN with a U missed measured ones by 0.5 eV on average, and was about as often too wide as too narrow.", "r²SCAN+U can choose the wrong magnetic order, or give one to a crystal that really has none."], "caution": "Some of these results are doubtful; see the notes after them.", "structure": {"cell": {"a": 6.648, "b": 6.651, "c": 9.15, "beta": 90.41}, "sites": [["Cr", "2a", 0, 0, 0], ["Cr", "2a", 0.498, 0, 0.4989], ["Ta", "2a", 0.0062, 0, 0.3319], ["Ta", "2a", 0.5109, 0, 0.1547], ["Ta", "2a", 0.5158, 0, 0.8247], ["Ta", "2a", 0.9901, 0, 0.6692], ["O", "2a", 0.2983, 0, 0.3325], ["O", "2a", 0.3026, 0, 0.6658], ["O", "2a", 0.3028, 0, 0.0028], ["O", "2a", 0.6952, 0, 0.3315], ["O", "4b", 0.0006, 0.1944, 0.4976], ["O", "4b", 0.0043, 0.195, 0.8317], ["O", "4b", 0.4984, 0.3045, 0.17], ["N", "2a", 0.699, 0, 0.0002], ["N", "2a", 0.6985, 0, 0.663]], "relaxed_in": "r²SCAN+U (U = 1 eV on Cr)", "before_relaxation": {"source": "a calculated one from the Alexandria database", "space_group": "Cm", "cell": {"a": 6.731, "b": 6.736, "c": 9.242, "beta": 90.48}, "sites": [["Cr", "2a", 0, 0, 0], ["Cr", "2a", 0.4976, 0, 0.4987], ["Ta", "2a", 0.0061, 0, 0.3317], ["Ta", "2a", 0.5106, 0, 0.1545], ["Ta", "2a", 0.5155, 0, 0.8245], ["Ta", "2a", 0.99, 0, 0.6689], ["O", "2a", 0.2971, 0, 0.3319], ["O", "2a", 0.3021, 0, 0.6675], ["O", "2a", 0.3032, 0, 0.0033], ["O", "2a", 0.695, 0, 0.3304], ["O", "4b", 0, 0.1929, 0.4979], ["O", "4b", 0.0042, 0.1956, 0.8302], ["O", "4b", 0.498, 0.3037, 0.1714], ["N", "2a", 0.6973, 0, 0.0002], ["N", "2a", 0.6987, 0, 0.6646]]}}, "values": {"formation_energy_eV_per_atom": -2.609, "energy_above_hull_meV_per_atom": 50, "band_gap_eV": 2.16, "gap_is_direct": false, "least_direct_gap_eV": 2.18, "density_g_per_cm3": 8.34, "volume_Å3_per_atom": 11.24, "magnetic_order": "antiferromagnetic", "kind_of_order_is_decided_in_this_method": true, "net_moment_μB_per_formula_unit": 0.0, "formation_energy_with_spin_orbit_eV_per_atom": -2.606, "band_gap_with_spin_orbit_eV": 2.16, "dimensions_of_bonding": 3, "is_polar": true, "nearest_neighbours_Å": {"Ta–N": 1.89, "Ta–O": 1.94, "Cr–N": 2.0}, "neighbours": {"Cr1 and Cr2": "1 N at 2.00 Å and 5 O at 2.01 to 2.03 Å [CrNO₅ octahedron, angles 80 to 100°]", "Ta1": "6 O at 1.94 to 2.07 Å [TaO₆ octahedron, angles 81 to 98°]", "Ta2 and Ta4": "1 N at 1.89 to 1.94 Å and 5 O at 1.95 to 2.16 Å [TaNO₅ octahedron, uneven bonds, angles 78 to 101°]", "Ta3": "2 N at 1.92 and 2.01 Å and 4 O (1 at 2.02, 2 at 2.03 and 1 at 2.17 Å) [TaN₂O₄ octahedron, angles 78 to 103°]", "O1, O2, O4, O6 and O7": "2 Ta at 1.94 to 2.16 Å and 1 Cr at 2.01 to 2.03 Å", "O3 and O5": "2 Ta at 1.95 to 2.17 Å and 1 Cr at 2.01 to 2.03 Å", "N1": "2 Ta at 1.89 and 2.01 Å and 1 Cr at 2.00 Å", "N2": "2 Ta at 1.92 and 1.94 Å and 1 Cr at 2.00 Å"}, "shortest_distances_of_other_pairs_Å": {"Cr–Ta": 2.98, "Ta–Ta": 3.02}, "lowest_mixture_of_other_formulas": [{"formula": "CrTaO4", "space_group": "I4_1md", "share_of_atoms": 0.667, "formation_energy_eV_per_atom": -2.875, "structure_is_from": "the Materials Project"}, {"formula": "TaON", "space_group": "P2_1/c", "share_of_atoms": 0.333, "formation_energy_eV_per_atom": -2.229, "structure_is_from": "the Materials Project"}], "energy_above_that_mixture_meV_per_atom": 50}, "notes_on_the_results": {"notes": ["Through its 5 O and 1 N, each Cr shares edges with 2 Ta, and corners with 8 Ta. Through its 6 O, Ta1 shares edges with 1 Cr and 1 Ta, and corners with 4 Cr and 4 Ta (Ta–O–Ta 127 to 135°). Through their 5 O and 1 N, Ta2 and Ta4 each share edges with 1 Cr and 1 Ta, and corners with 4 Cr and 4 Ta (Ta–O/N–Ta 127 to 135°). Through its 4 O and 2 N, Ta3 shares edges with 1 Cr and 1 Ta, and corners with 4 Cr and 4 Ta (Ta–N/O–Ta 128 to 133°).", "The formation energy is relative to Cr's fitted energy, bcc Ta, O₂'s fitted energy and N₂ molecules.", "Another structure of this formula, one from the Materials Project in space group Pmn2_1, lies 9 meV per atom below the crystal. That structure has a formation energy of −2.618 eV per atom and 11.2 Å³ per atom, and is listed with 18 atoms in its primitive cell. On its own mesh of k-points, that structure's gap is 1.9 eV in r²SCAN+U (a full calculation may find another magnetic order, and a gap that differs by about 1 eV).", "In rougher runs, whose k-points may differ, another magnetic order lies only 1.1 meV per Cr above the one that is given, and has a gap in r²SCAN+U that is about 0.3 eV narrower.", "Occupations of the d shells' natural orbitals, out of 1 for each spin, with U = 1 eV on Cr: Cr1, majority 0.98 × 2, 0.97, 0.33, 0.29 and minority 0.25, 0.22, 0.09 × 2, 0.06; Cr2, majority 0.98 × 2, 0.97, 0.34, 0.27 and minority 0.26, 0.21, 0.09, 0.08 × 2."]}, "run_times": {"relaxation_and_ground_state": ["The learned potential PET-OMat, first guess at the structure, which DFT may not use (18 atoms): 8 s on 4 vCPUs (AMD EPYC).", "r²SCAN+U single point, 8 runs (18 atoms): from 21 s (48 k-points, light settings) to 37 s (48 k-points, spin-polarised) on 4 vCPUs (Intel Xeon), summing to 3.8 min.", "r²SCAN+U single point, 14 runs (spin-polarised): from 7 s (36 atoms, 25 k-points, light settings) to 47 s (36 atoms, 120 k-points) on 16 vCPUs, summing to 4.1 min.", "r²SCAN+U relaxation (18 atoms, 48 k-points, spin-polarised, 6 steps): 10 s on 16 vCPUs (AMD EPYC).", "r²SCAN+U single point with band energies, 4 runs (36 atoms, spin-polarised): from 13 s (16 k-points, bands at 12 k-points) to 85 s (120 k-points, bands at 101 k-points) on 16 vCPUs (AMD EPYC), summing to 3.5 min.", "r²SCAN+U+SOC single point with band energies (36 atoms, 16 k-points, bands at 12 k-points): 70 s on 16 vCPUs (Intel Xeon).", "Together these used 2.6 vCPU-hours."]}}